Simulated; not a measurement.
{"formula": "NiGaAl", "space_group": "Pnma", "property": "orbital make-up of the electronic states", "method": {"name": "r²SCAN, with Löwdin's projections of the states", "program": "our DFT code", "known_error": "In our tests on 61 crystals, our DFT code and VASP agreed within 0.05 eV on a centre and 1 point on a share nine times in ten, but another choice of orbitals often changes a share by 10 to 60% of itself, and typically moves a centre by 0.1 eV, or by 0.3 for an early metal's d and 0.7 for a metal's p."}, "notes": ["Our DFT code projects the states on free atoms' orbitals, made orthogonal by Löwdin's method, and our own script averages over energy, so counts and shares are approximate.", "A shell's centre is the mean energy of the middle 80% of its filled states, over all its element's atoms, and its marks are the means around their 10% and 90% points. Its count includes its share of the bonds, so a formally empty shell has one too.", "Energies are from the Fermi level, and states are counted down to −12 eV, or −17 for Ga 4s, Ga 4p and Al 3p. A shell may have gaps between its marks, so its centre is a mean and needn't be a level. Weight in a distant band can pull a mark far out, and the centre too.", "Densities of states are of both spins, and are converged to about 5%, except beside narrow peaks and in dips. Those at the Fermi level are averaged over about 0.1 eV, so beside a steep edge they take in its tail.", "The rest of the states lies in shells that aren't named, such as most elements' outer s, or in no orbital, as between the atoms. Most metals' empty p shells aren't projected on, so their neighbours' counts and shares take in part of that weight."], "structure": {"cell": {"a": 7.765, "b": 3.989, "c": 5.67}, "sites": [["Ni", "4c", 0.1142, 0.25, 0.0033], ["Ga", "4c", 0.37, 0.25, 0.2402], ["Al", "4c", 0.3663, 0.25, 0.7565]], "relaxed_in": "r²SCAN", "starting_structure": "a calculated one from the Alexandria database"}, "values": {"filled_shells": {"Ni 3d": {"electrons_per_atom": 8.9, "centre_eV": -2.55, "lower_mark_eV": -4.1, "upper_mark_eV": -1.3}, "Ga 4s": {"electrons_per_atom": 1.1, "centre_eV": -7.14, "lower_mark_eV": -9.9, "upper_mark_eV": -3.2}, "Ga 4p": {"electrons_per_atom": 2.3, "centre_eV": -3.78, "lower_mark_eV": -7.8, "upper_mark_eV": -0.8}, "Al 3p": {"electrons_per_atom": 2.1, "centre_eV": -4.17, "lower_mark_eV": -8.9, "upper_mark_eV": -0.9}}, "states_at_the_fermi_level_per_eV_per_atom": 0.35, "mean_states_per_eV_per_atom_in_ranges_from_the_fermi_level": {"−1.5 to 0 eV": 0.47, "−0.3 to 0 eV": 0.36, "0 to 0.3 eV": 0.34, "0 to 1.5 eV": 0.28}, "shares_at_the_fermi_level_percent": {"Ni 3d": 35, "Ga 4p": 29, "Al 3p": 23, "Ga 4s": 4, "the rest": 9}, "states_at_the_fermi_level_per_eV_per_atom_of_its_element": {"Ni 3d": 0.37, "Ga 4s": 0.044, "Ga 4p": 0.3, "Al 3p": 0.23}}, "ground_state": {"method": "r²SCAN", "program": "our DFT code", "energy_above_hull_meV_per_atom": 62, "magnetic_order": "none"}, "notes_on_the_results": {"notes": ["Within 1.5 eV of the Fermi level the density of states, per eV and atom and averaged over about 0.1 eV, is highest (0.76) at −1.35 eV. Within 1.5 eV of the Fermi level it is lowest (0.20) at +1.45 eV."]}, "run_times": {"this_property": ["Our DFT code, r²SCAN single point with density of states (12 atoms, 270 k-points, 1,836-point k-mesh for the density of states): 31 s on 16 vCPUs (AMD EPYC)."]}}